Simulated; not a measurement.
{"formula": "SrIr2In2", "space_group": "I4/mmm", "property": "relaxed structure and formation energy", "method": {"name": "r²SCAN", "program": "our DFT code", "known_error": "On alloys and other crystals with few anions or none in our tests, it missed measured formation enthalpies by 0.05 eV per atom and volumes by 1.5% on average. Its competing phases and elements may have used any of our builds. Put on one zero, their energies agreed within 0.13 meV per atom in nine of ten, but about one magnetic run in fifty ended in another state."}, "notes": ["A learned potential took the relaxation's first steps, and DFT finished it. No distortion of lower symmetry was looked for, except any that an order of spins or orbitals brings, so the crystal may be unstable against one.", "The values with spin–orbit coupling rest on a further run, with no atom moved. All the others leave it out. In our tests on six compounds, our DFT code and VASP differed by 0.01 eV per atom on average in the coupling's effect on the formation energy.", "The hull is built from a list of measured and predicted phases of these elements, in the same method. Most of those were relaxed by a learned potential and then loosely by DFT, which in a few left the potential's cell as it was.", "In our tests the cohesive energies of 22 transition metals missed by 0.4 eV per atom on average, and a compound carries its elements' errors in proportion.", "The states at the Fermi level are averaged over about 0.1 eV.", "The formation energy is relative to fcc Sr (ferromagnetic in r²SCAN, unlike the real metal; the moments lower that metal by about 8 meV per Sr atom), fcc Ir and tetragonal In.", "Our list of phases has no other structure of this formula, so none was compared."], "structure": {"cell": {"a": 4.506, "c": 11.067}, "sites": [["Sr", "2a", 0, 0, 0], ["Ir", "4e", 0, 0, 0.3905], ["In", "4d", 0, 0.5, 0.25]], "relaxed_in": "r²SCAN", "before_relaxation": {"source": "a calculated one from the Open Quantum Materials Database", "space_group": "I4/mmm", "cell": {"a": 4.539, "c": 11.152}, "sites": [["Sr", "2a", 0, 0, 0], ["Ir", "4e", 0, 0, 0.3903], ["In", "4d", 0, 0.5, 0.25]]}}, "values": {"formation_energy_eV_per_atom": -0.427, "energy_above_hull_meV_per_atom": 0, "cohesive_energy_eV_per_atom": 4.59, "band_gap_eV": 0.0, "states_at_fermi_level_per_eV_per_atom": 0.39, "unenhanced_sommerfeld_coefficient_mJ_per_K2_per_mol_of_atoms": 0.92, "density_g_per_cm3": 10.37, "volume_Å3_per_atom": 22.47, "magnetic_order": "none", "formation_energy_with_spin_orbit_eV_per_atom": -0.414, "band_gap_with_spin_orbit_eV": 0.0, "states_at_fermi_level_with_spin_orbit_per_eV_per_atom": 0.41, "dimensions_of_bonding": 3, "is_polar": false, "nearest_neighbours_Å": {"Ir–Ir": 2.42, "Ir–In": 2.74, "Sr–Ir": 3.41}, "neighbours": {"Sr": "8 Ir at 3.41 Å and 8 In at 3.57 Å", "Ir": "1 Ir at 2.42 Å, 4 In at 2.74 Å and 4 Sr at 3.41 Å", "In": "4 Ir at 2.74 Å, 4 In at 3.19 Å and 4 Sr at 3.57 Å [distorted cuboctahedron]"}, "lowest_mixture_of_other_formulas": [{"formula": "SrIrIn2", "space_group": "Cmcm", "share_of_atoms": 0.8, "formation_energy_eV_per_atom": -0.525, "structure_is_from": "the Materials Project"}, {"formula": "Ir", "share_of_atoms": 0.2}], "energy_above_that_mixture_meV_per_atom": -7}, "notes_on_the_results": {"notes": ["The relaxed crystal is itself among the listed phases, one from OQMD.", "No lower state came from starting with parallel spins."]}, "run_times": {"relaxation_and_ground_state": ["The learned potential PET-MAD, first guess at the structure, which DFT may not use (5 atoms): 11 s on 4 vCPUs (AMD EPYC).", "Our DFT code, r²SCAN single point, 5 runs (5 atoms): from 6 s (75 k-points, spin-polarised) to 11 s (288 k-points, spin-polarised, light settings) on 4 vCPUs (AMD EPYC), summing to 43 s.", "Our DFT code, r²SCAN relaxation (5 atoms, 400 k-points, 5 steps): 13 s on 4 vCPUs (AMD EPYC).", "Our DFT code, r²SCAN single point with band energies (5 atoms, 400 k-points, bands at 184 k-points): 15 s on 4 vCPUs (AMD EPYC).", "Our DFT code, r²SCAN single point with density of states (5 atoms, 243 k-points, 1,944-point k-mesh for the density of states): 10 s on 4 vCPUs (AMD EPYC).", "Our DFT code, r²SCAN+SOC single point with density of states (5 atoms, 243 k-points, 1,944-point k-mesh for the density of states): 14 s on 16 vCPUs (AMD EPYC).", "Together these used 9.9 vCPU-minutes."]}}